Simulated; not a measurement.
{"formula": "LiAlSi2O6", "space_group": "C2/c", "property": "relaxed structure and ground state", "method": {"name": "revPBE", "program": "dft", "in_general": "The crystal is relaxed with density functional theory in a plane-wave PAW code, using revPBE, a GGA functional, with spin. DFT starts from a learned potential's guess (PET-MAD or PET-OMat) where that lies near the starting structure, and from the starting structure too where the guess goes far. A few collinear magnetic orders are tried wherever a moment survives, and the relaxation keeps the starting symmetry unless such an order lowers it. All this is at 0 K, for perfectly ordered crystals, without zero-point energy, spin–orbit coupling, a Hubbard U or long-range dispersion forces."}, "values": {"volume_Å3_per_atom": 10.29, "density_g_per_cm3": 3.0, "formation_energy_eV_per_atom": -2.602, "band_gap_eV": 5.33, "least_direct_gap_eV": 5.42, "magnetic_order": "none"}, "structure": {"cell": {"a": 9.708, "b": 8.544, "c": 5.307, "beta": 110.77}, "sites": [["Li", "4e", 0, 0.2299, 0.25], ["Al", "4e", 0, 0.5968, 0.25], ["Si", "8f", 0.2072, 0.0928, 0.7428], ["O", "8f", 0.1094, 0.4174, 0.1397], ["O", "8f", 0.1336, 0.2641, 0.7], ["O", "8f", 0.1463, 0.0176, 0.436]], "relaxed_in": "revPBE", "starting_structure": "a measured one from the Crystallography Open Database", "before_relaxation": {"space_group": "C2/c", "cell": {"a": 9.462, "b": 8.392, "c": 5.221, "beta": 110.18}, "sites": [["Li", "4e", 0, 0.2253, 0.25], ["Al", "4e", 0, 0.5933, 0.25], ["Si", "8f", 0.2059, 0.0935, 0.7441], ["O", "8f", 0.1097, 0.4177, 0.1406], ["O", "8f", 0.1353, 0.2671, 0.6995], ["O", "8f", 0.1434, 0.0133, 0.4417]]}}, "measured": ["Measured at 293 K: a = 9.462 Å, b = 8.392 Å, c = 5.221 Å and β = 110.18° (Acta Crystallographica B, 1999; COD 2003129). The relaxed volume is 5.8% larger. In the measured cell, the relaxed fractional coordinates put every atom within 0.06 Å of its measured place."], "notes_on_the_results": {"notes": ["Relaxed LiAlSi₂O₆: space group C2/c, 20 atoms in the primitive cell, 10.29 Å³ per atom, 3.00 g/cm³", "Neighbours: Li has 6 O (2 at 2.12 and 4 at 2.30 Å). Al has 6 O (2 at 1.85, 2 at 1.97 and 2 at 2.06 Å) [AlO₆ octahedron, uneven bonds, angles 78 to 100°]. Si has 4 O (1 at 1.61, 2 at 1.65 and 1 at 1.67 Å) [SiO₄ tetrahedron, angles 103 to 118°]. O1 has 1 Si at 1.67 Å, 2 Al at 1.97 and 2.06 Å and 1 Li at 2.12 Å. O2 has 1 Si at 1.61 Å, 1 Al at 1.85 Å (Si–O–Al 150°) and 1 Li at 2.30 Å. O3 has 2 Si at 1.65 Å (139° apart) and 1 Li at 2.30 Å. The shortest Li–Si distance is 2.92 Å, Li–Al 3.04 Å, Si–Si 3.09 Å, Al–Al 3.13 Å and Al–Si 3.15 Å.", "Formation energy: −2.602 eV per atom, from bcc Li (space group Im-3m), fcc Al (space group Fm-3m), Si (space group Fd-3m) and O₂ molecules.", "Magnetism: no moments survive from a start with parallel spins.", "Band gap (revPBE): 5.33 eV, indirect, from the zone-boundary point k = (1, 0, 0) to Γ. The least direct gap is 5.42 eV, at Γ. Here k is in the reciprocal axes of the conventional cell."]}, "run_times": {"this_calculation": ["revPBE single point, 2 runs (20 atoms): 13 s (196 k-points) and 15 s (48 k-points, spin-polarised) on 4 vCPUs (Intel Xeon).", "revPBE relaxation (20 atoms, 48 k-points, 8 steps): 36 s on 4 vCPUs (Intel Xeon).", "revPBE single point with band energies (20 atoms, 48 k-points, bands at 106 k-points): 8 s on 16 vCPUs (Intel Xeon).", "revPBE single point with band energies (20 atoms, 48 k-points, bands at 10 k-points): 6 s on 4 vCPUs (Intel Xeon).", "Together these used 6.8 vCPU-minutes."]}}